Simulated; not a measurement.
{"formula": "NaTiO2", "space_group": "C2/m", "property": "altermagnetism and spin splitting", "method": {"name": "r²SCAN+U (U = 1.4 eV on Ti)", "program": "dft", "known_error": "Its classing of a given order agreed with a second analysis for all 137 antiferromagnets in our tests, so it is as sure as the calculated order and structure."}, "notes": ["These values belong to the calculated collinear order, which may well not be the real one, and another order would have others.", "In the calculated order, spins are opposed in all of the Ti–Ti pairs at 3.09 Å and in none at 3.12 Å. The real crystal's pattern can be another.", "The remaining notes are on the crystal's structure and ground state.", "r²SCAN+U can choose the wrong magnetic order, or give one to a crystal that really has none.", "A U can give moments to a compound with one d electron that really has none, as it does the metal SrVO₃, and VO₂, whose ions really pair.", "With a U, an order of the d orbitals can distort a crystal far more than it really does."], "values": {"is_altermagnet": false, "largest_spin_moment_within_a_sphere_μB": 0.69}, "structure": {"cell": {"a": 5.327, "b": 3.124, "c": 5.58, "beta": 107.94}, "sites": [["Na", "2a", 0, 0, 0], ["Ti", "2d", 0, 0.5, 0.5], ["O", "4i", 0.2399, 0, 0.7001]], "relaxed_in": "r²SCAN+U (U = 1.4 eV on Ti)", "starting_structure": "a calculated one from the Materials Project"}, "ground_state": {"method": "r²SCAN+U", "program": "dft", "energy_above_hull_meV_per_atom": 0, "magnetic_order": "antiferromagnetic"}, "notes_on_the_results": {"notes": ["It isn't an altermagnet, since a translation takes one spin's atoms to the other's, which makes the two spins' bands the same at every k-point. None of the orders that were searched is one.", "The remaining notes are on the crystal's structure and ground state.", "The crystal's structure is within 0.1 Å of space group R-3m.", "The crystal's relaxation began in space group R-3m with 4 atoms in the primitive cell, and didn't keep that symmetry."]}}